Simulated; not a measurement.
{"formula": "HfMnGe", "space_group": "P4/nmm", "property": "magnetic ground state among collinear orders", "method": {"name": "r²SCAN", "program": "dft", "known_error": "On metals of V to Ni other than oxides and halides in our tests, it told rightly whether a magnet has a net moment or is an antiferromagnet in 82 of 96, made strong magnets' net moments 14% too large on average, and gave moments to 13 of 22 that have no magnetic order. Its competing phases and elements may have used any of our builds. Put on one zero, their energies agreed within 0.13 meV per atom in nine of ten, but about one magnetic run in fifty ended in another state."}, "notes": ["The moments are spins alone, and a site's is that within a sphere whose radius is about 0.4 of its atom's shortest bond.", "The values with spin–orbit coupling rest on a further run, with no atom moved and the spins started along c. All the others leave it out.", "Moments that are too large can reverse the polarisation's sign, as they do in iron.", "In our tests r²SCAN made most magnetic metals' net moments too large, a few by over half. A weak moment can be several times too large, and even a large one may not be real.", "r²SCAN's large moments on Mn made several metals' volumes over 5% too large in our tests."], "caution": "Some of these results are doubtful; see the notes after them.", "values": {"magnetic_order": "ferromagnetic", "kind_of_order_is_decided_in_this_method": false, "net_moment_μB_per_formula_unit": 3.22, "magnetisation_T": 0.75, "site_moments_μB": {"Hf": -0.1, "Mn": 3.39, "Ge": -0.05}, "spin_polarisation_at_fermi_level_percent": -26, "with_spin_orbit": {"sizes_of_spin_moments_μB": {"Mn": 3.39}, "net_spin_moment_μB_per_formula_unit": 3.21}, "without_it_on_the_same_k_points": {"sizes_of_spin_moments_μB": {"Mn": 3.4}, "net_spin_moment_μB_per_formula_unit": 3.21}, "list_of_orders": [{"order": "parallel spins", "energy_meV_per_magnetic_atom": 0}, {"order": "spins opposed in none of the Mn–Mn pairs at 2.70 Å and half at 6.90 Å", "energy_meV_per_magnetic_atom": 10.1}, {"order": "spins opposed in none of the Mn–Mn pairs at 2.70 Å and all at 6.90 Å", "energy_meV_per_magnetic_atom": 22}, {"order": "spins opposed in half of the Mn–Mn pairs at 2.70 Å and all at 6.90 Å", "energy_meV_per_magnetic_atom": 24}, {"order": "spins opposed in all of the Mn–Mn pairs at 2.70 Å and all at 6.90 Å", "energy_meV_per_magnetic_atom": 42}]}, "structure": {"origin_choice": 2, "cell": {"a": 3.817, "c": 6.898}, "sites": [["Hf", "2c", 0.25, 0.25, 0.3442], ["Mn", "2a", 0.75, 0.25, 0], ["Ge", "2c", 0.25, 0.25, 0.7444]], "relaxed_in": "r²SCAN", "starting_structure": "a calculated one from the Alexandria database"}, "ground_state": {"method": "r²SCAN", "program": "dft", "energy_above_hull_meV_per_atom": 53}, "notes_on_the_results": {"notes": ["By their coarse meshes of k-points, the list's energies can be several meV off.", "The polarisation is averaged over about 0.1 eV, and is negative since it favours the minority spin.", "The crystal lies 53 meV per atom above another structure of this formula, one from the Materials Project in space group P-62m.", "The magnetic order is undecided, since the lowest states are too close to rank with confidence. One of them has opposed spins and no net moment, and the values are for another.", "This is the lowest state found from ten collinear starts. The list's distances and energies, per Mn, are from rougher runs with fewer k-points, on the structure relaxed from parallel spins. With the two compared states relaxed and with the full k-points, the best other state (spins opposed in half of the pairs at 2.70 Å and none at 6.90 Å) lies 1.5 meV per Mn higher. The best other state turns over less often than the simplest orders do, as with two layers up and two down, or unevenly, as with one spin in four. Against parallel spins, the lowest of the simplest lies at +16.2 meV per Mn with the full k-points. The list leaves out further states, from +26 up."]}}